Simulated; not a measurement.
{"formula": "Cu2TcCl6", "space_group": "R-3", "property": "refractive index and optical absorption", "method": {"name": "r²SCAN+rVV10 by independent particles, moved to HSE06's gap, without excitons, local fields, phonons or spin–orbit coupling", "program": "dft", "known_error": "We have no test on magnets, and in our tests on 54 other crystals with direct gaps over 1.2 eV, it missed the refractive index measured below the gap by 3% on average."}, "notes": ["The onsets share the error of HSE06's gap. In our one test on a magnet of a 4d or 5d metal HSE06's gap was about 2 eV wider than the measured one, and in 44 magnetic insulators of 3d metals it missed by 0.7 eV on average.", "The remaining notes are on the crystal's structure and ground state.", "A non-collinear magnetic order, of which none was calculated, may be lower.", "Without a U, the gap in r²SCAN+rVV10 of a compound with moments on an open d shell can be several times too narrow.", "r²SCAN+rVV10 can choose the wrong magnetic order, or give one to a crystal that really has none."], "caution": "Some of these results are doubtful; see the notes after them.", "values": {"refractive_index_at_long_wavelengths": 2.48, "electronic_permittivity": 6.14, "refractive_index_at_589_nm": 4.0, "refractive_index_at_589_nm_by_polarisation": {"across c": 4.42, "along c": 3.0}, "birefringence_at_long_wavelengths": 0.375, "birefringence_at_589_nm": 1.719, "abbe_number": null, "onset_of_direct_absorption_at_1_per_μm_eV": 1.93, "onset_above_band_gap_eV": 0.06, "onset_of_direct_absorption_at_10_per_μm_eV": 1.99, "direct_absorption_at_589_nm_per_μm": 32, "efficiency_of_an_ideal_solar_cell_0.5_μm_thick_by_direct_absorption_percent": 23.2}, "structure": {"cell": {"a": 6.187, "c": 17.206}, "sites": [["Cu", "6c", 0, 0, 0.2551], ["Tc", "3a", 0, 0, 0], ["Cl", "18f", -0.0173, 0.3019, 0.9192]], "relaxed_in": "r²SCAN+rVV10", "starting_structure": "a calculated one, made by putting other elements into a structure from the Materials Project or the Crystallography Open Database and relaxing it with the learned potential PET-OMat"}, "ground_state": {"method": "r²SCAN+rVV10", "program": "dft", "energy_above_hull_meV_per_atom": 0, "magnetic_order": "antiferromagnetic"}, "notes_on_the_results": {"notes": ["Every transition is moved up by 1.04 eV, which makes the least direct gap 1.93 eV, as in HSE06. The band gap in HSE06 is 1.87 eV, and without phonons nothing is absorbed between the two.", "The transition across r²SCAN+rVV10's least direct gap is forbidden or nearly so: its Kane energy 2|p|²/m is under 0.01 eV. No transition at that point up to 3.0 eV higher has a mean Kane energy of 1 eV. But absorption is strong just above that gap, so the transition across the least direct gap doesn't describe the edge.", "The polarisations' onsets lie close together: their spread, from where one reaches 1 per μm to where all do, is 0.03 eV.", "Up to 9 eV, the mean ε₂, smoothed by 0.1 eV, has 6 peaks, of which the lowest in energy and the most prominent are 12 at 2.2 eV, 3.7 at 3.9 eV, 2.7 at 4.5 eV and 4.2 at 7.5 eV.", "Light of 589 nm lies above the direct gap, so the index there is the real part of a complex one, which we haven't tested and which can change fast with the wavelength. The mean index doesn't rise from 656 nm to 486, where it is 3.46 and 1.47, so it has no Abbe number.", "Sunlight (AM1.5G) offers 17.7 mA/cm² above the band gap of 1.87 eV, of which a film 500 nm thick on a mirror, with no reflection at its front, absorbs 16.1 by direct transitions. With only the radiative loss of a perfect absorber with that gap, a film's efficiency would be 23.2%. That is as uncertain as the absorption near the edge.", "The shift exceeds the gap that it corrects, so the strength of the absorption near the edge is uncertain. Where that absorption is strong, the index is uncertain too, even at long wavelengths. In a magnet one shift for all transitions is crude, and those within an ion's own shell, which colour many such crystals, are missing. Its magnetic order, with its orbitals, has less symmetry than the given structure, and so adds to any difference between polarisations. Domains, or warmth, would average that part out. Local fields would lower the index and the absorption most for light polarised perpendicular to its layers. In our tests on four layered semiconductors, that index less the one within the layers was 0.2 to 0.6 too high, so a large birefringence may be half the real one, and a small one many times too small or of the wrong sign.", "The order of its spins splits polarisations that the given structure makes alike, so the spread of the onsets is unsure, and the birefringence may owe something to that order.", "The remaining notes are on the crystal's structure and ground state.", "In its magnetic order, a distortion strains the crystal by up to 0.3% and shifts atoms by up to 0.02 Å, which is averaged out in the structure that is given."]}, "run_times": {"this_property": ["HSE06 single point with band energies (18 atoms, 18 k-points, bands at 8 k-points, spin-polarised): 47 s on 16 vCPUs (AMD EPYC 9R45).", "r²SCAN+rVV10 single point with independent-particle optics (18 atoms, 108 k-points, 178 bands, k·p interpolation between the k-points, spin-polarised): 3.0 min on 16 vCPUs (Intel Xeon).", "r²SCAN+rVV10 single point with independent-particle optics (18 atoms, 108 k-points, 1 k-point for the optics, 36 empty bands, spin-polarised): 70 s on 16 vCPUs (AMD EPYC).", "Together these used 80 vCPU-minutes."]}}